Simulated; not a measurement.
{"formula": "CaLa2ScTe4", "space_group": "P2/m", "property": "orbital make-up of the electronic states", "method": {"name": "r²SCAN+rVV10, with Löwdin's projections of the states", "program": "our DFT code", "known_error": "In our tests on 61 crystals, our DFT code and VASP agreed within 0.05 eV on a centre and 1 point on a share nine times in ten, but another choice of orbitals often changes a share by 10 to 60% of itself, and typically moves a centre by 0.1 eV, or by 0.3 for an early metal's d and 0.7 for a metal's p."}, "notes": ["Our DFT code projects the states on free atoms' orbitals, made orthogonal by Löwdin's method, and our own script averages over energy, so counts and shares are approximate.", "A shell's centre is the mean energy of the middle 80% of its filled states, over all its element's atoms, and its marks are the means around their 10% and 90% points. Its count includes its share of the bonds, so a formally empty shell has one too.", "Energies are from the Fermi level, and states are counted down to −12 eV, or −17 for La 5d, Sc 3d, Te 5s and Te 5p. A shell may have gaps between its marks, so its centre is a mean and needn't be a level. Weight in a distant band can pull a mark far out, and the centre too.", "Densities of states are of both spins, and are converged to about 5%, except beside narrow peaks and in dips. Those at the Fermi level are averaged over about 0.1 eV, so beside a steep edge they take in its tail.", "The rest of the states lies in shells that aren't named, such as most elements' outer s, or in no orbital, as between the atoms. Most metals' empty p shells aren't projected on, so their neighbours' counts and shares take in part of that weight.", "The empty d shell of Ca is projected on for the shares, and not for the counts.", "The d shells of Ca, La and Sc are wide enough to take in part of the neighbours' states, so their weight in the filled states and at the Fermi level can be too high.", "The f shell of La is empty in the free atom, so its count is mixed in from other states, and its weight in the filled states and at the Fermi level depends much on the projection.", "These states are calculated without spin–orbit coupling, which would split Te 5p."], "structure": {"cell": {"a": 7.646, "b": 4.403, "c": 7.758, "beta": 109.15}, "sites": [["Ca", "1a", 0, 0, 0], ["La", "1f", 0, 0.5, 0.5], ["La", "1g", 0.5, 0, 0.5], ["Sc", "1e", 0.5, 0.5, 0], ["Te", "2m", 0.2659, 0, 0.7749], ["Te", "2n", 0.2515, 0.5, 0.2304]], "relaxed_in": "r²SCAN+rVV10", "starting_structure": "a calculated one from the Alexandria database"}, "values": {"filled_shells": {"La 5d": {"electrons_per_atom": 2.3, "centre_eV": null, "lower_mark_eV": null, "upper_mark_eV": -0.2}, "La 4f": {"electrons_per_atom": 0.2, "centre_eV": -2.17, "lower_mark_eV": -4.3, "upper_mark_eV": -0.1}, "Sc 3d": {"electrons_per_atom": 1.9, "centre_eV": -2.6, "lower_mark_eV": -6.7, "upper_mark_eV": -0.2}, "Te 5s": {"electrons_per_atom": 1.7, "centre_eV": -12.38, "lower_mark_eV": -12.7, "upper_mark_eV": -12.1}, "Te 5p": {"electrons_per_atom": 4.7, "centre_eV": -4.07, "lower_mark_eV": -5.3, "upper_mark_eV": -3.2}}, "states_at_the_fermi_level_per_eV_per_atom": 0.59, "mean_states_per_eV_per_atom_in_ranges_from_the_fermi_level": {"−1.5 to 0 eV": 0.25, "−0.3 to 0 eV": 0.47, "0 to 0.3 eV": 0.7, "0 to 1.5 eV": 2.43}, "shares_at_the_fermi_level_percent": {"La 5d": 45, "Sc 3d": 29, "La 4f": 8, "Te 5p": 6, "Ca 3d": 5, "the rest": 6}, "states_at_the_fermi_level_per_eV_per_atom_of_its_element": {"Ca 3d": 0.26, "La 5d": 1.07, "La 4f": 0.2, "Sc 3d": 1.36, "Te 5s": 0.004, "Te 5p": 0.071}}, "ground_state": {"method": "r²SCAN+rVV10", "program": "our DFT code", "energy_above_hull_meV_per_atom": 63, "magnetic_order": "none"}, "notes_on_the_results": {"notes": ["Part of La 5d lies far down, among the s bands, which pull its lower mark down to −8.9 eV, and can pull its centre too, which comes out at −3.08 eV, so neither is given as a value.", "Within 1.5 eV of the Fermi level the density of states, per eV and atom and averaged over about 0.1 eV, is highest (6.42) at +1.35 eV. Unaveraged, it is under 0.002, as in a gap or a very light band, from about −2.38 to −1.38 eV."]}, "run_times": {"this_property": ["Our DFT code, r²SCAN+rVV10 single point with density of states, 2 runs (8 atoms, 200 k-points, 1,215-point k-mesh for the density of states): 24 to 45 s each on 16 vCPUs (AMD EPYC).", "Of these, the runs added for the analysis of the shells (methods run: r²SCAN+rVV10) used 6.4 vCPU-minutes.", "Of these, the runs added for the analysis of the Fermi level (methods run: r²SCAN+rVV10) used 12 vCPU-minutes.", "A calculation may also rest on runs that weren't added for it."]}}